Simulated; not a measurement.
{"property": "migration barrier of a dopant or an impurity", "host": "Ge", "host_structure": "diamond-cubic", "guest": "Mo", "defect": "interstitial Mo", "charge": 0, "unpaired_electrons": 0, "choice_of_charge": "A rough first look in r²SCAN tried the charges +2, +1 and 0. This one was taken as the lowest of those over part of the gap. It needn't be the stable one at a given Fermi level.", "definition": "The highest point of the lowest path that was found on which the guest can travel without end in at least one direction, counted from the defect's lowest form (a form is a relaxed local minimum), at a fixed charge and spin. As for diffusion in equilibrium, the path needn't pass through that form, though a guest that starts there has to get out of it first. The guest may take a host atom's site while that atom stays beside it (within 3.3 Å for the lowest form, unless the path has a lower one, and about 4.7 Å on the way, or 0.3 Å more in the larger cell). It leaves out the energy to form the defect, and any trapping at others.", "method": "Plane-wave PAW DFT in our DFT code, on the host's r²SCAN lattice, with the supercell fixed and all atoms free. Forms were relaxed from many starts and joined by climbing-image elastic bands, in r²SCAN at 420 eV, in 64 sites with 2×2×2 k-points. The search then went on from its low forms and hops in 216 sites with one mean-value k-point. In all it took 152 relaxations and 94 bands in r²SCAN. r²SCAN's barrier is from single points on the deciding structures, at 520 eV with 2×2×2 k-points. HSE06's adds to each of those the change from r²SCAN to HSE06 in the 64-site cell, where both relaxed the forms and the bands. HSE06 had no search of its own. The barrier has no spin polarisation. Single points at 420 eV, with the searches' k-points, then tested the lowest form and the highest saddle against r²SCAN's triplet and, if that lay under 2.5 eV above, against a start with opposite spins. Warnings about magnetism can come from those. There is no zero-point, thermal, spin–orbit or added dispersion term.", "known_errors": "Against measured barriers of interstitials, r²SCAN missed 13 in covalent semiconductors, mostly silicon, by 0.11 eV on average (at worst 0.75 too low); 5 of H, Li and He in TiO₂, SnO₂ and In₂O₃ by 0.42 eV on average (at worst 1.15 too low); and 10 loosely measured ones, most in nitrides, by 0.43 eV on average (at worst 1.15 too low). HSE06 did about as well. None was of a halogen or in HfO₂, ZrO₂ or Al₂O₃, and a measured barrier can include trapping or be along a harder direction. The search can miss a lower form or path. A second one, with other random starts and twice the effort, moved 3 of 97 barriers by over 0.1 eV. VASP, on the same structures, came within 0.02 eV of 18 r²SCAN barriers of closed-shell defects in hosts with a gap, on average, and 0.11 at worst.", "doubts": ["Some of these results are doubtful; see the notes after them."], "migration_barrier_eV": {"r2SCAN": 1.34, "HSE06": 1.45}, "r2SCAN_barrier_is_for_travel": "in all three dimensions", "directions": {"about": "These are r²SCAN's as relaxed, and those by extent count from form A. Directions and planes are in the conventional cell, and stand for their equivalents, which together may span more dimensions than one path does. All but the lowest had a lighter search, and so are upper bounds.", "r2SCAN_barriers_by_extent_of_travel_eV": {"in all three dimensions": 1.31}}, "path": {"about": "Structures and energies here are r²SCAN's as relaxed, before the final single points, and energies count from form A. A letter stands for all of a form's copies by symmetry, and a hop may be taken either way. Up to five of the lowest forms are listed, with those on the path. Other atoms than those named may lie well off their sites.", "forms": {"A": {"r2SCAN_energy_eV": 0.0, "is": "Mo between the sites. Nearest to the guest are 4 Ge at 2.51 to 2.55 Å and 6 Ge at 2.87 to 2.89 Å."}, "B": {"r2SCAN_energy_eV": 0.76, "is": "Mo on a site of Ge, with a displaced Ge atom 2.3 Å from it. Nearest to the guest are 5 Ge at 2.32 to 2.49 Å."}, "C": {"r2SCAN_energy_eV": 0.99, "is": "Mo on a site of Ge, with a displaced Ge atom 2.4 Å from it. Nearest to the guest are 5 Ge at 2.35 to 2.49 Å."}, "D": {"r2SCAN_energy_eV": 1.11, "is": "Mo on a site of Ge, with a displaced Ge atom 2.5 Å from it. Nearest to the guest are 5 Ge at 2.45 to 2.54 Å."}, "E": {"r2SCAN_energy_eV": 1.23, "is": "Mo between the sites. Nearest to the guest are 6 Ge at 2.35 to 2.64 Å."}}, "hops": [{"hop": 1, "between": ["A", "E"], "largest_moves": "Mo by 1.3 Å", "r2SCAN_energies_along_it_eV": [0.0, 0.52, 1.31, 1.24, 1.23], "is_the_highest": true, "its_moments_or_occupations_change_on_the_way": true}], "a_sequence_of_hops_that_repeats": [1, 1], "at_the_highest_saddle": "Nearest to the guest are 6 Ge at 2.42 to 2.58 Å."}, "other_spins_with_energies_over_this_lowest_form": [{"unpaired_electrons": 2, "lowest_form_eV": {"r2SCAN_in_the_smaller_cell": 0.27}, "top_of_its_path_eV": {"r2SCAN_in_the_smaller_cell": 0.8}}, {"unpaired_electrons": 4, "lowest_form_eV": {"r2SCAN": 0.42, "HSE06": 0.48}, "top_of_its_path_eV": {"r2SCAN": 0.8, "HSE06": 0.87}}], "r2SCAN_as_relaxed_by_sites_in_the_supercell_eV": {"64": 1.33, "216": 1.31, "64, for the larger cell's form and saddle": 1.33}, "structures": {"about": "The cells are the host's r²SCAN ones. The atoms are those within 4.5 Å of the guest, in Å from it, as r²SCAN relaxed them. The saddle needn't lie beside the lowest form.", "space_group": "Fd-3m (227)", "conventional_cell_ang": [[5.675, 0.0, 0.0], [0.0, 5.675, 0.0], [0.0, 0.0, 5.675]], "supercell_ang": [[0.0, -17.025, 0.0], [-17.025, 0.0, 0.0], [0.0, 0.0, -17.025]], "lowest_form": ["Mo 0.00 0.00 0.00", "Ge -1.45 1.45 -1.45", "Ge 1.47 1.45 1.47", "Ge 1.47 -1.48 -1.45", "Ge -1.45 -1.48 1.48", "Ge 0.01 2.87 0.01", "Ge 0.01 -0.01 -2.87", "Ge -2.87 -0.01 0.01", "Ge 2.89 -0.01 0.00", "Ge 0.00 -0.01 2.89", "Ge 0.00 -2.89 0.01"], "highest_saddle": ["Mo 0.00 0.00 0.00", "Ge -0.91 -2.11 0.75", "Ge 0.70 -0.32 2.36", "Ge 0.44 2.43 -0.46", "Ge -2.43 -0.34 -0.69", "Ge 2.22 1.02 0.83", "Ge -0.91 0.94 -2.23", "Ge 1.92 -1.82 -1.96", "Ge 0.57 -3.41 -0.65", "Ge 3.49 -0.45 -0.62", "Ge 0.56 -0.46 -3.54", "Ge -0.85 1.05 3.67", "Ge -3.75 1.06 0.80", "Ge -2.30 2.44 2.23", "Ge -0.92 3.94 0.86"]}, "notes_on_the_results": {"doubts": ["At the highest saddle the closed shell isn't the lowest electronic state. With opposite spins free to part, and no net moment, a single point is lower in r²SCAN by 0.25 eV; in HSE06, on r²SCAN's structure in the smaller cell, by 0.24 eV; in HSE06, at its own highest saddle in the smaller cell, by 0.22 eV. In r²SCAN a state with two unpaired electrons is 0.42 eV lower than the closed shell. The barrier as calculated is the closed shell's, and so may be too high.", "If the spin changes on the way, to 2 unpaired electrons, the barrier in r²SCAN in the smaller cell could be as low as 0.80 eV. The crossing between the spins wasn't calculated.", "If the spin changes on the way, to 4 unpaired electrons, the barrier in r²SCAN could be as low as 0.80 eV. The crossing between the spins wasn't calculated.", "If the spin changes on the way, to 4 unpaired electrons, the barrier in HSE06 could be as low as 0.87 eV. The crossing between the spins wasn't calculated."]}, "warnings_in_any_run_including_those_set_aside": {"cutoff_below_recommended": "The cutoff of 420 eV is below the recommended 500 eV.", "changed_orbitals": "An atom's p, d or f electrons moved to other orbitals or atoms between two SCF runs.", "neb_electronic_states": "The barrier may be based on energies from two different electronic states.", "neb_end_point": "The last end point has a residual force of 0.123 eV/Å, so the barrier from this end point is underestimated.", "changed_spin": "The magnetic moment of an atom or the cell changed by 0.3 Bohr magnetons between two SCF runs.", "lost_moment": "An atom or the cell lost its initial magnetic moment.", "gap_may_close": "The band gap may be spurious or overestimated because this calculation uses exact exchange with too few k-points."}, "run_times": ["a first look at one charge, with several r²SCAN relaxations side by side, in our DFT code (65 atoms): 1,123 s on 16 vCPUs (AMD EPYC).", "a stretch of the search, which is many r²SCAN relaxations and elastic bands, in our DFT code, 5 runs (65 atoms): 2,910 to 6,926 s each on 16 vCPUs (AMD EPYC).", "r²SCAN single point, in our DFT code, 12 runs (65 atoms): 33 to 161 s each on 16 vCPUs (AMD EPYC).", "a stretch of the search, which is many r²SCAN relaxations and elastic bands, in our DFT code, 10 runs (65 to 217 atoms): 1,003 to 6,646 s each on 32 vCPUs (AMD EPYC, Intel Xeon).", "r²SCAN single point, at the higher cutoff and on the finer mesh, in our DFT code, 2 runs (217 atoms): 591 to 696 s each on 16 vCPUs (AMD EPYC).", "relaxations in r²SCAN and then in HSE06, in our DFT code, 2 runs (65 atoms): 450 to 1,042 s each on 16 vCPUs (AMD EPYC).", "elastic bands in r²SCAN and then in HSE06, with their ends' relaxations, in our DFT code (65 atoms): 2,546 s on 16 vCPUs (AMD EPYC).", "elastic bands in r²SCAN and then in HSE06, with their ends' relaxations, in our DFT code, 3 runs (65 atoms): 1,663 to 3,509 s each on 32 vCPUs (AMD EPYC, Intel Xeon).", "HSE06 single point, in our DFT code, 2 runs (65 atoms): 414 to 446 s each on 16 vCPUs (AMD EPYC).", "r²SCAN single points that test a closed shell against spin-polarised states, in our DFT code (217 atoms): 962 s on 32 vCPUs (AMD EPYC).", "r²SCAN and HSE06 single points that test a closed shell against spin-polarised states, in our DFT code, 2 runs (65 atoms): 1,714 to 2,564 s each on 16 vCPUs (AMD EPYC, Intel Xeon).", "r²SCAN and HSE06 single points that test a closed shell against spin-polarised states, in our DFT code, 2 runs (65 atoms): 1,164 to 1,172 s each on 32 vCPUs (AMD EPYC).", "r²SCAN single point, at the higher cutoff and on the finer mesh, in our DFT code, 2 runs (217 atoms): 653 to 821 s each on 32 vCPUs (AMD EPYC)."]}